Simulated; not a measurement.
{"material": "amorphous Al₅₈Si₄₂ oxide", "nominal_atomic_percent": {"Al": 21.4, "O": 63.1, "Si": 15.5}, "how_its_cells_were_made": "The learned potential PET-MAD-S 1.6 cooled 6 melts of about 102 atoms (starting temperature 3700 to 4200 K) at 81 to 92 K/ps, with its pressure corrected to DFT's, to 45% of their starting temperature, and then to 300 K in a few ps. VASP, in r²SCAN+rVV10 without spin, then relaxed each glass's atoms and volume at 0 K. Springs kept the hot anions from pairing. So fast a quench leaves more disorder than a real glass has, and the composition may really crystallise or unmix.", "cell": "Number 6 of 6. One cell's values scatter about the glass's.", "atoms_in_the_cell": {"Al": 22, "O": 63, "Si": 15}, "structure": {"method": "A learned potential's quench, last relaxed in r²SCAN+rVV10 by our DFT code.", "cubic_cell_side_angstrom": 10.823, "positions_angstrom": {"Al": [[5.94, 9.61, 8.82], [5.67, 5.12, 10.05], [6.28, 8.81, 0.92], [5.65, 1.46, 7.41], [8.84, 7.9, 4.24], [3.95, 7.21, 1.16], [3.74, 0.49, 9.96], [10.58, 7.12, 8.48], [7.46, 3.63, 0.48], [10.71, 1.27, 5.79], [0.19, 6.84, 5.73], [2.44, 5.38, 6.53], [8.09, 3.08, 7.08], [3.55, 4.66, 1.52], [7.44, 7.91, 7.08], [0.32, 4.26, 8.36], [10.14, 9.42, 6.07], [4.38, 8.86, 3.62], [1.13, 9.53, 4.01], [6.37, 3.47, 3.06], [5.09, 3.55, 5.48], [2.19, 6.79, 3.53]], "O": [[5.53, 2.27, 4.25], [6.87, 4.81, 1.8], [7.34, 6.79, 3.57], [9.59, 0.15, 6.87], [5.68, 8.3, 7.6], [2.71, 1.9, 10.14], [5.75, 3.35, 10.46], [5.16, 0.36, 8.78], [9.67, 6.24, 4.61], [9.33, 2.64, 5.73], [1.72, 6.19, 5.11], [5.5, 8.8, 10.24], [6.92, 6.56, 6.08], [10.73, 8.08, 7.01], [0.53, 5.73, 7.22], [2.59, 8.54, 3.76], [9.81, 3.0, 8.11], [0.79, 8.0, 9.5], [4.58, 3.33, 2.01], [3.32, 3.87, 5.73], [0.76, 6.4, 2.68], [8.04, 3.38, 3.63], [1.29, 2.13, 6.34], [7.58, 1.56, 7.98], [4.92, 8.39, 2.0], [7.08, 10.25, 1.31], [9.31, 0.58, 1.87], [10.42, 1.64, 3.86], [7.68, 9.76, 8.32], [6.23, 3.09, 6.72], [0.72, 1.88, 1.31], [0.48, 3.04, 9.87], [10.73, 8.35, 4.57], [8.54, 7.16, 8.38], [0.61, 10.51, 5.4], [5.01, 7.52, 4.52], [4.68, 0.9, 0.59], [9.59, 0.71, 9.4], [8.47, 8.67, 5.81], [3.33, 7.67, 8.82], [4.51, 5.7, 0.38], [2.57, 7.9, 0.52], [2.64, 10.01, 9.73], [5.44, 5.94, 8.62], [7.39, 0.44, 3.76], [3.9, 1.92, 7.24], [8.69, 9.1, 3.04], [3.43, 6.08, 2.55], [6.04, 0.4, 6.07], [10.55, 4.08, 3.6], [5.72, 4.83, 4.38], [8.09, 4.72, 7.61], [4.82, 10.49, 3.88], [2.14, 4.03, 0.82], [7.23, 7.34, 0.97], [10.07, 5.48, 9.29], [3.83, 6.37, 6.71], [9.19, 5.85, 2.02], [0.92, 10.49, 2.64], [8.86, 2.89, 10.71], [2.09, 4.01, 7.84], [7.5, 5.15, 10.15], [6.77, 2.34, 1.61]], "Si": [[5.94, 0.64, 4.5], [2.3, 8.45, 9.85], [5.29, 2.3, 0.9], [8.45, 5.58, 8.87], [9.46, 3.0, 4.13], [4.54, 7.09, 7.95], [2.64, 2.78, 6.84], [1.63, 2.66, 0.2], [10.8, 0.91, 2.35], [9.82, 2.31, 9.61], [10.31, 5.62, 3.17], [8.09, 10.49, 2.49], [8.58, 0.28, 8.17], [6.14, 6.42, 4.72], [7.63, 6.25, 2.01]]}}, "density": {"method": "The volume that VASP's r²SCAN+rVV10 gave after the learned potential's quench.", "known_error": "It was 4% from the measured density (root mean square) in 45 oxide glasses and dense films.", "g_per_cm3": 2.65}, "thermal_conductivity": {"method": "Calculated by the harmonic theory of Allen and Feldman, in r²SCAN+rVV10 without spin, by our plane-wave PAW DFT code. That relaxed the cell's atoms again at its volume, to 0.003 eV/Å, and found its force constants by perturbation theory, at 500 eV and Γ. They were interpolated to 4×4×4 wavevectors, with the long-ranged forces of the Born charges. A mode's diffusivity sums its couplings to the others by the heat flux, and we gave that sum's delta function a Gaussian's standard deviation of 1.5 meV, which is four spacings of the lower half of the modes. The modes have Bose–Einstein statistics, and the structure is frozen at every temperature. Anharmonicity, the long free paths of sound waves, any electrons' heat and a film's interfaces are left out.", "known_error": "It usually reads low, and it failed its check on films. For about 55 bulk oxide glasses at room temperature, it gave a median 0.8 of the measured value, and 0.65 to 1.1 for eight in ten. About a quarter of those were measured as diffusivities, which we multiplied by our own heat capacities. For 19 oxide and nitride films the median was 0.8 too, but that range was 0.5 to 1.6, and it predicted the changes between one laboratory's films no better than assuming none. In–Zn and In–Ga–Zn oxides read 0.45 to 0.75, and no oxide of Hf or Zr could be checked. Other temperatures are nearly unchecked, and the cold values can be much lower still, as Si₃N₄'s was at 100 K.", "at_300_k_w_per_m_k": 1.07, "along_x_y_and_z_at_300_k_w_per_m_k": [1.14, 1.2, 0.869], "by_temperature_w_per_m_k": {"100 K": 0.463, "150 K": 0.687, "200 K": 0.854, "250 K": 0.978, "300 K": 1.07, "400 K": 1.19, "500 K": 1.26, "600 K": 1.31}}, "dielectric_response": {"method": "Perturbation theory in r²SCAN+rVV10 by our DFT code, on a shifted 2×2×2 mesh, with the ions' part from the harmonic modes at Γ. One soft mode can dominate that part in a cell.", "known_error": "These weren't themselves checked against measurements. In 356 oxide cells both constants were a median 2% above those of a method in VASP, whose static constant erred by about 25% against measured oxides. That one was 1.6 to 1.8 times too high for five of nine films with much La or Zr, and only 0.4 to 0.6 of the four highest measured constants, those of Nb₂O₅, SrTa₂O₆, LaLuO₃ and a bismuth borate.", "electronic_dielectric_constant": 2.45, "static_dielectric_constant": 5.73, "mean_born_charges_e": {"Al": 2.72, "O": -1.7, "Si": 3.13}}, "run_times": ["r²SCAN+rVV10 relaxation, perturbation theory with a field and Allen–Feldman sums in our DFT code (100 atoms): 411 s on 16 vCPUs (AMD EPYC)."]}